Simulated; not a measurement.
{"formula": "Rb2Al2As2O7", "space_group": "P-3m1", "property": "Bader charges", "method": {"name": "r²SCAN, with Bader's analysis of the density", "program": "our DFT code", "known_error": "In our tests on over 100 crystals, our DFT code's and VASP's mean charges of an element differed by 0.01 e in the median, and by about 0.3 e at most, in perchlorates, where our DFT code's match a calculation with all the electrons."}, "notes": ["Sites are numbered by element in the order of the structure's list, and are given only where an element's atoms differ by 0.05 e or more.", "A Bader charge is not an oxidation state: in a salt it's usually smaller, and in an alloy it also counts how the atoms share the space.", "Our own script averages the atoms' charges, and gives any maximum of the density on a bond between two like atoms of a non-metal or metalloid to those atoms.", "The remaining notes are on the crystal's structure and ground state.", "The gap in r²SCAN is typically 20 to 30% too narrow, by our tests."], "values": {"mean_charges_e": {"Rb": 0.87, "Al": 2.57, "As": 1.76, "O": -1.49}, "charges_of_unlike_sites_e": {"O1": -1.71, "O2": -1.45}, "mean_basin_volumes_Å3": {"Rb": 24.4, "Al": 3.6, "As": 21.2, "O": 17.7}}, "structure": {"cell": {"a": 5.495, "c": 8.566}, "sites": [["Rb", "2d", "1/3", "2/3", 0.4065], ["Al", "2c", 0, 0, 0.1975], ["As", "2d", "1/3", "2/3", 0.8294], ["O", "1a", 0, 0, 0], ["O", "6i", 0.1727, 0.8273, 0.7222]], "relaxed_in": "r²SCAN", "starting_structure": "a calculated one, made by putting other elements into a structure from the Materials Project or the Crystallography Open Database and relaxing it with the learned potential PET-OMat"}, "ground_state": {"method": "r²SCAN", "program": "our DFT code", "energy_above_hull_meV_per_atom": 0, "magnetic_order": "none"}, "run_times": {"this_property": ["Our DFT code, r²SCAN single point with Bader charges (13 atoms, 240 k-points): 25 s on 4 vCPUs (Intel Xeon)."]}}